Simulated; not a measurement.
{"formula": "Ta3Al", "space_group": "Pm-3n", "property": "orbital make-up of the electronic states", "method": {"name": "r²SCAN, with Löwdin's projections of the states", "program": "our DFT code", "known_error": "In our tests on 61 crystals, our DFT code and VASP agreed within 0.05 eV on a centre and 1 point on a share nine times in ten, but another choice of orbitals often changes a share by 10 to 60% of itself, and typically moves a centre by 0.1 eV, or by 0.3 for an early metal's d and 0.7 for a metal's p."}, "notes": ["Our DFT code projects the states on free atoms' orbitals, made orthogonal by Löwdin's method, and our own script averages over energy, so counts and shares are approximate.", "A shell's centre is the mean energy of the middle 80% of its filled states, over all its element's atoms, and its marks are the means around their 10% and 90% points. Its count includes its share of the bonds, so a formally empty shell has one too.", "Energies are from the Fermi level, and states are counted down to −17 eV. A shell may have gaps between its marks, so its centre is a mean and needn't be a level. Weight in a distant band can pull a mark far out, and the centre too.", "Densities of states are of both spins, and are converged to about 5%, except beside narrow peaks and in dips. Those at the Fermi level are averaged over about 0.1 eV, so beside a steep edge they take in its tail.", "The rest of the states lies in shells that aren't named, such as most elements' outer s, or in no orbital, as between the atoms. Most metals' empty p shells aren't projected on, so their neighbours' counts and shares take in part of that weight.", "These states are calculated without spin–orbit coupling, which would split Ta 5d."], "structure": {"cell": {"a": 5.181}, "sites": [["Ta", "6c", 0.25, 0, 0.5], ["Al", "2a", 0, 0, 0]], "relaxed_in": "r²SCAN", "starting_structure": "a calculated one from the Alexandria database"}, "values": {"filled_shells": {"Ta 5d": {"electrons_per_atom": 4.0, "centre_eV": -1.96, "lower_mark_eV": -4.4, "upper_mark_eV": -0.3}, "Al 3p": {"electrons_per_atom": 2.4, "centre_eV": -2.84, "lower_mark_eV": -5.4, "upper_mark_eV": -0.7}}, "states_at_the_fermi_level_per_eV_per_atom": 1.35, "mean_states_per_eV_per_atom_in_ranges_from_the_fermi_level": {"−1.5 to 0 eV": 0.9, "−0.3 to 0 eV": 1.12, "0 to 0.3 eV": 1.42, "0 to 1.5 eV": 0.53}, "shares_at_the_fermi_level_percent": {"Ta 5d": 80, "Al 3p": 8, "the rest": 11}, "states_at_the_fermi_level_per_eV_per_atom_of_its_element": {"Ta 5d": 1.44, "Al 3p": 0.45}}, "ground_state": {"method": "r²SCAN", "program": "our DFT code", "energy_above_hull_meV_per_atom": 76, "magnetic_order": "none"}, "notes_on_the_results": {"notes": ["Within 1.5 eV of the Fermi level the density of states, per eV and atom and averaged over about 0.1 eV, is highest (1.54) at +0.15 eV. It stays above half of that from −0.68 to +0.33 eV. Within 1.5 eV of the Fermi level it is lowest (0.18) at +0.65 eV.", "The remaining notes are on the crystal's structure and ground state.", "Another structure of this formula, one from Alexandria in space group Cmcm, lies 38 meV per atom below the crystal."]}, "run_times": {"this_property": ["Our DFT code, r²SCAN single point with density of states (8 atoms, 7×7×7 k-mesh, 13×13×13 k-mesh for the density of states): 23 s on 4 vCPUs (Intel Xeon)."]}}